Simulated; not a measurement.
{"formula": "Sr2(NO3)(OH)3", "space_group": "P-62m", "property": "phonon spectrum", "method": {"name": "harmonic phonons by finite displacements in r²SCAN", "program": "The DFT code for the forces and phonopy 4.13 for the interpolation, with our own scripts for the force constants and sums", "known_error": "In our tests of r²SCAN on insulators without moments, the highest optical frequency at Γ, without any longitudinal shift, was typically 1.3% from the measured one (91 crystals) and the entropy at 298 K 1.2% (62), with nine in ten within about 6 and 4%, but one soft polar mode was 30% too low."}, "notes": ["The force constants are from frozen waves at 6 distinct wavevectors, on a superlattice that is at least 13 Å across.", "The LO–TO splitting is from Born charges and ε∞ found by perturbation theory with r²SCAN.", "The sums over the modes are given whether or not the crystal survives to each temperature, and leave out anharmonicity and thermal expansion.", "An instability between the calculated wavevectors could be missed, as could a weak one to a uniform strain.", "The Debye temperature is that of a Debye spectrum with the same mean frequency, and can lie far from the usual one, which rests on the sound waves.", "The dispersion's lines are in the reciprocal axes of the conventional cell, and run from Γ up to the wave that doubles the primitive cell. A point with * is interpolated, which is least sure for the lowest branches, and can make a real mode imaginary. At ζ = 0 the longitudinal modes have their shift for that direction.", "The remaining notes are on the crystal's structure and ground state.", "The gap in r²SCAN is typically 20 to 30% too narrow, by our tests."], "values": {"has_imaginary_modes": false, "highest_frequency_cm-1": 3802, "optical_frequencies_at_gamma_cm-1": [54, 54, 108, 116, 123, 123, 163, 163, 187, 235, 239, 239, 250, 253, 253, 292, 292, 348, 580, 587, 602, 602, 637, 637, 738, 738, 809, 1090, 1415, 1415, 3798, 3798, 3802], "frequencies_at_zone_boundary_cm-1": {"M": [39, 52, 55, 86, 91, 95, 109, 112, 145, 150, 165, 188, 240, 244, 246, 246, 255, 274, 304, 318, 351, 596, 598, 602, 609, 617, 633, 738, 739, 808, 1091, 1422, 1460, 3798, 3799, 3801], "A": [78, 78, 89, 89, 122, 130, 130, 146, 146, 151, 192, 202, 238, 238, 254, 273, 273, 284, 287, 287, 331, 569, 625, 625, 638, 638, 701, 741, 741, 814, 1090, 1391, 1391, 3798, 3798, 3799], "L": [84, 92, 99, 108, 110, 117, 127, 129, 139, 169, 186, 193, 239, 261, 263, 266, 266, 275, 290, 294, 320, 605, 611, 622, 623, 632, 720, 743, 744, 814, 1090, 1391, 1391, 3797, 3797, 3798]}, "dispersion_cm-1": {"(ζ, 0, 0)": {"ζ = 0": [0, 0, 0, 54, 54, 108, 116, 123, 144, 163, 167, 187, 235, 239, 239, 250, 253, 286, 292, 340, 348, 580, 587, 602, 602, 637, 646, 739, 739, 809, 1090, 1415, 1465, 3797, 3798, 3802], "ζ = 1/4*": [26, 28, 55, 67, 70, 103, 113, 122, 139, 161, 164, 188, 239, 240, 241, 249, 254, 284, 291, 334, 349, 590, 591, 601, 602, 634, 637, 738, 739, 808, 1091, 1419, 1463, 3798, 3799, 3801], "ζ = 1/2": [39, 52, 55, 86, 91, 95, 109, 112, 145, 150, 165, 188, 240, 244, 246, 246, 255, 274, 304, 318, 351, 596, 598, 602, 609, 617, 633, 738, 739, 808, 1091, 1422, 1460, 3798, 3799, 3801]}, "(ζ, ζ, 0)": {"ζ = 0": [0, 0, 0, 54, 54, 108, 116, 123, 144, 163, 167, 187, 235, 239, 239, 250, 253, 286, 292, 340, 348, 580, 587, 602, 602, 637, 646, 739, 739, 809, 1090, 1415, 1465, 3797, 3798, 3802], "ζ = 1/3*": [38, 48, 48, 93, 93, 102, 112, 112, 143, 143, 167, 188, 241, 244, 244, 253, 259, 259, 312, 333, 333, 598, 599, 599, 616, 616, 626, 739, 739, 807, 1091, 1442, 1442, 3799, 3799, 3801], "ζ = 1/2": [39, 52, 55, 86, 91, 95, 109, 112, 145, 150, 165, 188, 240, 244, 246, 246, 255, 274, 304, 318, 351, 596, 598, 602, 609, 617, 633, 738, 739, 808, 1091, 1422, 1460, 3798, 3799, 3801]}, "(0, 0, ζ)": {"ζ = 0": [0, 0, 0, 54, 54, 108, 123, 123, 139, 163, 163, 187, 235, 239, 239, 253, 253, 292, 292, 337, 348, 580, 602, 602, 637, 637, 677, 739, 739, 809, 1090, 1415, 1415, 3797, 3797, 3802], "ζ = 1/4": [47, 47, 76, 76, 106, 134, 134, 135, 149, 149, 164, 189, 238, 248, 248, 257, 257, 287, 287, 318, 340, 574, 613, 613, 638, 638, 689, 740, 740, 812, 1090, 1403, 1403, 3798, 3798, 3800], "ζ = 1/2": [78, 78, 89, 89, 122, 130, 130, 146, 146, 151, 192, 202, 238, 238, 254, 273, 273, 284, 287, 287, 331, 569, 625, 625, 638, 638, 701, 741, 741, 814, 1090, 1391, 1391, 3798, 3798, 3799]}}, "density_of_states": {"bin_width_cm-1": 200, "percent_of_modes": [33, 25, 2, 20, 3, 3, 2, 4, 0, 0, 0, 0, 0, 0, 0, 0, 0, 0, 7, 1]}, "mean_frequency_cm-1": 701, "mean_frequency_by_element_cm-1": {"Sr": 135, "N": 933, "H": 1601, "O": 402}, "debye_temperature_of_the_mean_frequency_K": 1345, "widest_gap_cm-1": 2332, "branch_groups": [{"branches": 12, "range_cm-1": [0, 202], "kinetic_energy_percent": {"O": 48, "Sr": 46}}, {"branches": 9, "range_cm-1": [235, 351], "kinetic_energy_percent": {"O": 89}}, {"branches": 6, "range_cm-1": [569, 724], "kinetic_energy_percent": {"H": 92}}, {"branches": 2, "range_cm-1": [738, 744], "kinetic_energy_percent": {"O": 92}}, {"branches": 1, "range_cm-1": [807, 814], "kinetic_energy_percent": {"N": 78, "O": 21}}, {"branches": 1, "range_cm-1": [1090, 1091], "kinetic_energy_percent": {"O": 100}}, {"branches": 2, "range_cm-1": [1391, 1465], "kinetic_energy_percent": {"N": 70, "O": 29}}, {"branches": 3, "range_cm-1": [3797, 3802], "kinetic_energy_percent": {"H": 94}}], "zero_point_energy_meV_per_atom": 130.4, "vibrational_free_energy_meV_per_atom": {"50 K": 130, "100 K": 128, "200 K": 118, "298 K": 100, "600 K": 16, "1000 K": -143}, "vibrational_entropy_J_per_K_mol_atoms": {"50 K": 1.9, "100 K": 6.2, "200 K": 13.8, "298 K": 19.8, "600 K": 32.8, "1000 K": 43.6}, "isochoric_heat_capacity_J_per_K_mol_atoms": {"50 K": 3.8, "100 K": 8.5, "200 K": 13.6, "298 K": 16.4, "600 K": 20.3, "1000 K": 22.0}, "isochoric_specific_heat_at_298_K_J_per_g_K": 0.684, "mean_on_site_force_constant_N_per_m": {"Sr": 119, "N": 932, "H": 284, "O": 357}, "rms_displacement_along_one_axis_at_298_K_Å": {"Sr": 0.105, "N": 0.113, "H": 0.194, "O": 0.155}, "rms_displacement_along_one_axis_at_0_K_Å": {"Sr": 0.042, "N": 0.057, "H": 0.152, "O": 0.074}, "rms_displacement_by_axis_at_298_K_Å": {"Sr": {"c": 0.089, "perpendicular to c": 0.112}, "N": {"c": 0.117, "perpendicular to c": 0.11}, "H": {"c": 0.206, "perpendicular to c": 0.189}, "O": {"c": 0.208, "perpendicular to c": 0.12}}}, "structure": {"cell": {"a": 6.596, "c": 3.555}, "sites": [["Sr", "2c", "1/3", "2/3", 0], ["N", "1a", 0, 0, 0], ["H", "3g", 0.3082, 0, 0.5], ["O", "3f", 0.8102, 0, 0], ["O", "3g", 0.4543, 0, 0.5]], "relaxed_in": "r²SCAN", "starting_structure": "a measured one from the Crystallography Open Database"}, "ground_state": {"method": "r²SCAN", "program": "dft", "energy_above_hull_meV_per_atom": 0, "magnetic_order": "none"}, "notes_on_the_results": {"notes": ["The optical frequencies at Γ are without the shift of the longitudinal modes, which takes none above the highest.", "The zone's boundary is listed only where a wave doubles the cell. The softest mode there has 70% of its kinetic energy on O and 30% on Sr, and moves the atoms mostly along c. O moves furthest."]}, "run_times": {"this_property": ["r²SCAN single point, 13 runs (12 atoms, 128 k-points): 12 to 18 s each on 4 vCPUs (AMD EPYC), summing to 3.5 min.", "r²SCAN single point, 41 runs: from 7 s (24 atoms, 64 k-points) to 24 s (48 atoms, 32 k-points) on 16 vCPUs (AMD EPYC), summing to 8.8 min.", "r²SCAN DFPT permittivity and Born charges with their ground state (12 atoms, 112 k-points, further k-points of its own for the field's response): 10 s on 16 vCPUs (AMD EPYC).", "phonopy, phonon spectrum and thermal properties from given force constants (12 atoms): 3 s on 4 vCPUs (AMD EPYC).", "phonopy, phonon density of states from given force constants (12 atoms): 3 s on 4 vCPUs (AMD EPYC).", "phonopy, phonon dispersion from given force constants (12 atoms): 2 s on 4 vCPUs (AMD EPYC).", "Together these used 2.6 vCPU-hours."]}}